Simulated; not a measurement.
{"formula": "FeRh12Pt3", "space_group": "P4/mmm", "property": "relaxed structure and formation energy", "method": {"name": "r²SCAN", "program": "dft", "known_error": "On magnetic metals in our tests, it missed measured formation enthalpies by 0.08 eV per atom and volumes by 2% on average. Its competing phases and elements may have used any of our builds. Put on one zero, their energies agreed within 0.13 meV per atom in nine of ten, but about one magnetic run in fifty ended in another state."}, "notes": ["A learned potential took the relaxation's first steps, and DFT finished it. No distortion of lower symmetry was looked for, except any that an order of spins or orbitals brings, so the crystal may be unstable against one.", "The values with spin–orbit coupling rest on a further run, with no atom moved and the spins started along c. All the others leave it out.", "The hull is built from a list of measured and predicted phases of these elements, in the same method. Most of those were relaxed by a learned potential and then loosely by DFT, which in a few left the potential's cell as it was.", "In our tests the cohesive energies of 22 transition metals missed by 0.4 eV per atom on average, and a compound carries its elements' errors in proportion.", "The states at the Fermi level are averaged over about 0.1 eV.", "A label such as Rh1 counts that element's sites, in the structure's order.", "The formation energy is relative to ferromagnetic bcc Fe, fcc Rh and fcc Pt.", "Our list of phases has no other structure of this formula, so none was compared.", "r²SCAN puts the magnetic metals Cr, Fe and Co too low in energy beside many of their compounds, so one that has been made can seem unstable, most of all where that element is among its competing phases. In our tests, the formation energies of CoSb, Co₂P, Zr₂Co, HfCo₂, FeGe, FeSi and Cr₃Si lay about 0.1 to 0.2 eV per atom above measured ones, but those of Pt's alloys with Cr or Fe (CrPt₃, FePt, FePt₃ and Fe₃Pt) lay about as far below.", "r²SCAN can give a metal moments that are too large, or that the real one lacks, and can choose the wrong order."], "caution": "Some of these results are doubtful; see the notes after them.", "values": {"formation_energy_eV_per_atom": -0.039, "energy_above_hull_meV_per_atom": 35, "cohesive_energy_eV_per_atom": 5.48, "band_gap_eV": 0.0, "states_at_fermi_level_per_eV_per_atom": 1.33, "unenhanced_sommerfeld_coefficient_mJ_per_K2_per_mol_of_atoms": 3.13, "density_g_per_cm3": 13.95, "volume_Å3_per_atom": 13.95, "magnetic_order": "ferromagnetic", "kind_of_order_is_decided_in_this_method": false, "net_moment_μB_per_formula_unit": 3.24, "formation_energy_with_spin_orbit_eV_per_atom": -0.046, "band_gap_with_spin_orbit_eV": 0.0, "states_at_fermi_level_with_spin_orbit_per_eV_per_atom": 1.28, "dimensions_of_bonding": 3, "is_polar": false, "nearest_neighbours_Å": {"Fe–Rh": 2.66, "Rh–Rh": 2.66, "Rh–Pt": 2.7}, "neighbours": {"Fe": "12 Rh (8 at 2.66 and 4 at 2.70 Å) [cuboctahedron]", "Rh1": "8 Rh at 2.66 Å and 4 Fe at 2.70 Å [cuboctahedron]", "Rh2, Rh3 and Rh5": "4 Pt at 2.70 to 2.71 Å and 8 Rh at 2.70 to 2.72 Å [cuboctahedron]", "Rh4": "2 Fe at 2.66 Å, 8 Rh (2 at 2.66, 4 at 2.70 and 2 at 2.72 Å) and 2 Pt at 2.74 Å [cuboctahedron]", "Pt1 and Pt2": "12 Rh at 2.70 to 2.74 Å [cuboctahedron]"}, "shortest_distances_of_other_pairs_Å": {"Fe–Pt": 3.81, "Fe–Fe": 3.82, "Pt–Pt": 3.82}, "lowest_mixture_of_other_formulas": [{"formula": "Rh", "share_of_atoms": 0.75}, {"formula": "FePt3", "space_group": "Pm-3m", "share_of_atoms": 0.25, "formation_energy_eV_per_atom": -0.297, "structure_is_from": "the Materials Project"}], "energy_above_that_mixture_meV_per_atom": 35}, "structure": {"cell": {"a": 3.824, "c": 15.271}, "sites": [["Fe", "1a", 0, 0, 0], ["Rh", "1c", 0.5, 0.5, 0], ["Rh", "1d", 0.5, 0.5, 0.5], ["Rh", "2h", 0.5, 0.5, 0.2476], ["Rh", "4i", 0, 0.5, 0.1213], ["Rh", "4i", 0, 0.5, 0.3739], ["Pt", "1b", 0, 0, 0.5], ["Pt", "2g", 0, 0, 0.2494]], "relaxed_in": "r²SCAN", "before_relaxation": {"source": "a calculated one from the Alexandria database", "space_group": "P4/mmm", "cell": {"a": 3.86, "c": 15.4}, "sites": [["Fe", "1a", 0, 0, 0], ["Rh", "1c", 0.5, 0.5, 0], ["Rh", "1d", 0.5, 0.5, 0.5], ["Rh", "2h", 0.5, 0.5, 0.2474], ["Rh", "4i", 0, 0.5, 0.1204], ["Rh", "4i", 0, 0.5, 0.3738], ["Pt", "1b", 0, 0, 0.5], ["Pt", "2g", 0, 0, 0.2485]]}}, "notes_on_the_results": {"notes": ["The magnetic order is undecided, since the lowest states are too close to rank with confidence."]}, "run_times": {"relaxation_and_ground_state": ["The learned potential PET-OMat, first guess at the structure, which DFT may not use (16 atoms): 10 s on 4 vCPUs (AMD EPYC).", "r²SCAN single point, 4 runs (16 atoms): from 31 s (200 k-points, light settings) to 57 s (200 k-points, spin-polarised, light settings) on 4 vCPUs (Intel Xeon), summing to 3.0 min.", "r²SCAN single point, 11 runs (spin-polarised): from 22 s (16 atoms, 256 k-points, light settings) to 2.9 min (32 atoms, 576 k-points) on 16 vCPUs (Intel Xeon), summing to 14 min.", "r²SCAN relaxation, 4 runs (spin-polarised): from 31 s (16 atoms, 196 k-points, 5 steps) to 5.2 min (32 atoms, 576 k-points, 3 steps) on 16 vCPUs (Intel Xeon), summing to 9.5 min.", "r²SCAN single point with band energies (16 atoms, 1,152 k-points, bands at 111 k-points, spin-polarised): 2.2 min on 16 vCPUs (Intel Xeon).", "r²SCAN single point with density of states (16 atoms, 98 k-points, 784-point k-mesh for the density of states, spin-polarised): 39 s on 16 vCPUs (Intel Xeon).", "r²SCAN+SOC single point with density of states (16 atoms, 98 k-points, 784-point k-mesh for the density of states): 2.1 min on 16 vCPUs (Intel Xeon).", "Together these used 7.8 vCPU-hours."]}}